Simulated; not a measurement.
{"formula": "K8Au6O", "space_group": "R-3", "property": "relaxed structure and formation energy", "method": {"name": "r²SCAN", "program": "our DFT code", "known_error": "On alloys and other crystals with few anions or none in our tests, it missed measured formation enthalpies by 0.05 eV per atom and volumes by 1.5% on average. Its competing phases and elements may have used any of our builds. Put on one zero, their energies agreed within 0.13 meV per atom in nine of ten, but about one magnetic run in fifty ended in another state."}, "notes": ["The values with spin–orbit coupling rest on a further run, with no atom moved. All the others leave it out. In our tests on six compounds, our DFT code and VASP differed by 0.01 eV per atom on average in the coupling's effect on the formation energy.", "The hull is built from a list of measured and predicted phases of these elements, in the same method. Most of those were relaxed by a learned potential and then loosely by DFT, which in a few left the potential's cell as it was.", "In our tests the cohesive energies of 22 transition metals missed by 0.4 eV per atom on average, and a compound carries its elements' errors in proportion.", "A label such as K1 counts that element's sites, in the structure's order.", "The formation energy is relative to bcc K, fcc Au and O₂ molecules.", "Our list of phases has no other structure of this formula, so none was compared.", "In an intermetallic compound, boride, carbide or silicide of a transition metal, the gap in r²SCAN can be too wide as well as too narrow."], "structure": {"cell": {"a": 9.825, "c": 17.966}, "sites": [["K", "6c", 0, 0, 0.3637], ["K", "18f", 0.0058, 0.2216, 0.083], ["Au", "18f", 0.0249, 0.4306, 0.9321], ["O", "3a", 0, 0, 0]], "relaxed_in": "r²SCAN", "before_relaxation": {"source": "a calculated one from the Alexandria database", "space_group": "R-3", "cell": {"a": 10.082, "c": 18.229}, "sites": [["K", "6c", 0, 0, 0.358], ["K", "18f", 0.006, 0.2205, 0.0826], ["Au", "18f", 0.0212, 0.4267, 0.9317], ["O", "3a", 0, 0, 0]]}}, "values": {"formation_energy_eV_per_atom": -0.455, "energy_above_hull_meV_per_atom": 48, "cohesive_energy_eV_per_atom": 2.47, "band_gap_eV": 1.02, "gap_is_direct": true, "least_direct_gap_eV": 1.02, "density_g_per_cm3": 5.01, "volume_Å3_per_atom": 33.38, "magnetic_order": "none", "formation_energy_with_spin_orbit_eV_per_atom": -0.411, "band_gap_with_spin_orbit_eV": 0.97, "least_direct_gap_with_spin_orbit_eV": 0.97, "dimensions_of_bonding": 3, "is_polar": false, "nearest_neighbours_Å": {"K–O": 2.62, "Au–Au": 2.95, "K–Au": 3.22}, "neighbours": {"K1": "6 Au (3 at 3.22 and 3 at 3.26 Å) and 3 K at 4.04 Å", "K2": "1 O at 2.62 Å, 5 Au at 3.35 to 3.64 Å and 5 K (2 at 3.68, 2 at 3.72 and 1 at 4.04 Å)", "Au": "1 Au at 2.95 Å and 7 K at 3.22 to 3.64 Å", "O": "6 K at 2.62 Å [OK₆ octahedron]"}, "lowest_mixture_of_other_formulas": [{"formula": "KAu", "space_group": "Cmcm", "share_of_atoms": 0.8, "formation_energy_eV_per_atom": -0.336, "structure_is_from": "Alexandria"}, {"formula": "K2O", "space_group": "Fm-3m", "share_of_atoms": 0.2, "formation_energy_eV_per_atom": -1.167, "structure_is_from": "the Materials Project"}], "energy_above_that_mixture_meV_per_atom": 48}, "notes_on_the_results": {"notes": ["DFT reaches this structure both by itself and after a learned potential has taken the relaxation's first steps. No distortion of lower symmetry was looked for, except any that an order of spins or orbitals brings, so the crystal may be unstable against one.", "The relaxed crystal is itself among the listed phases, one from Alexandria.", "No moments survive from a start with parallel spins.", "The band gap is direct, at the zone-boundary point k = (0, 0, 1.5). Here k is in the reciprocal axes of the conventional cell."]}, "run_times": {"relaxation_and_ground_state": ["The learned potential PET-MAD, first guess at the structure, which DFT may not use (15 atoms): 18 s on 4 vCPUs (AMD EPYC).", "Our DFT code, r²SCAN single point, 4 runs (15 atoms): from 11 s (3×3×3 k-mesh) to 25 s (80 k-points) on 4 vCPUs, summing to 62 s.", "Our DFT code, r²SCAN relaxation, 2 runs (15 atoms, 3×3×3 k-mesh, 4 steps): 16 to 27 s each on 4 vCPUs (Intel Xeon).", "Our DFT code, r²SCAN single point with band energies, 3 runs (15 atoms, 3×3×3 k-mesh): from 9 s (bands at 15 k-points) to 39 s (bands at 26 k-points) on 4 vCPUs, summing to 66 s.", "Our DFT code, r²SCAN+SOC single point with band energies (15 atoms, 3×3×3 k-mesh, bands at 7 k-points): 35 s on 4 vCPUs (Intel Xeon 6975P-C).", "Together these used 15 vCPU-minutes."]}}